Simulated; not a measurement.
{"formula": "S", "space_group": "C2", "property": "band gap", "method": {"name": "HSE06, without phonons or spin–orbit coupling, but for the values that name the coupling", "program": "dft", "known_error": "In our tests on 150 semiconductors to which it gave 1 to 4 eV, HSE06 missed the measured gap by 0.3 eV on average, and was up to about 1 eV too narrow in ionic ones."}, "notes": ["HSE06's band edges were sought on its k-mesh, at points where the ground state's bands lie at or near their edges, and where its own levels pointed to a narrower gap. So a place that symmetry doesn't fix is usually taken from those bands, and is only rough.", "Coordinates of k are in the reciprocal axes of the conventional cell.", "The remaining notes are on the crystal's structure and ground state.", "Another structure of this formula, a measured one (COD 9011362) in space group Fddd, made of separate S₈ molecules, lies 6 meV per atom below the crystal."], "values": {"band_gap_eV": 3.09, "gap_type": "indirect", "valence_top_at": "near k = (1, 0, −0.17)", "conduction_bottom_at": "near k = (0.67, 0.44, −0.33)", "least_direct_gap_eV": 3.27, "least_direct_gap_at": "near k = (0.64, 0.42, −0.23)", "band_gap_with_spin_orbit_eV": 3.08}, "measured": ["Measured on S (native sulfur, Fddd): band gap 2.6 eV (approximate).", "Measured on S (Fddd): band gap 2.65 eV (298 K).", "Measured on S (Fddd): band gap 2.5 eV."], "structure": {"cell": {"a": 17.251, "b": 9.058, "c": 14.02, "beta": 113.27}, "sites": [["S", "2a", 0, 0, 0], ["S", "2b", 0, 0.2153, 0.5], ["S", "4c", 0.0175, 0.7124, 0.8535], ["S", "4c", 0.0225, 0.5082, 0.661], ["S", "4c", 0.0284, 0.2037, 0.2073], ["S", "4c", 0.0382, 0.0404, 0.3141], ["S", "4c", 0.0473, 0.5605, 0.9722], ["S", "4c", 0.0492, 0.6651, 0.572], ["S", "4c", 0.053, 0.0812, 0.6284], ["S", "4c", 0.0577, 0.607, 0.2817], ["S", "4c", 0.0608, 0.1348, 0.9334], ["S", "4c", 0.1908, 0.4079, 0.8936], ["S", "4c", 0.191, 0.8816, 0.2424], ["S", "4c", 0.1938, 0.9333, 0.5429], ["S", "4c", 0.2007, 0.4597, 0.2012], ["S", "4c", 0.2056, 0.9773, 0.8552], ["S", "4c", 0.2139, 0.3397, 0.6148], ["S", "4c", 0.2192, 0.5025, 0.5147], ["S", "4c", 0.2264, 0.819, 0.9684], ["S", "4c", 0.2381, 0.0285, 0.1666], ["S", "4c", 0.2407, 0.3141, 0.3244]], "relaxed_in": "r²SCAN+rVV10", "starting_structure": "a calculated one from the Materials Project"}, "ground_state": {"method": "r²SCAN+rVV10", "program": "dft", "energy_above_hull_meV_per_atom": 6, "band_gap_eV": 2.27, "magnetic_order": "none"}, "notes_on_the_results": {"notes": ["The gap with spin–orbit coupling is HSE06's, less the 0.01 eV that the coupling takes from the gap in r²SCAN on this structure.", "The remaining notes are on the crystal's structure and ground state.", "The crystal's relaxation began in space group P2 with 80 atoms in the primitive cell, and ended within 0.03 Å of the higher symmetry of space group C2."]}, "run_times": {"this_property": ["HSE06 single point with band energies (40 atoms, 9 k-points, bands at 9 k-points): 57 s on 32 vCPUs (AMD EPYC).", "r²SCAN single point, 2 runs (40 atoms): 11 s (15 k-points) and 23 s (48 k-points) on 16 vCPUs (AMD EPYC).", "r²SCAN single point with band energies, 3 runs (40 atoms, 15 k-points): from 43 s (bands at 30 k-points) to 65 s (bands at 51 k-points) on 16 vCPUs (AMD EPYC), summing to 2.9 min.", "r²SCAN+SOC single point with band energies (40 atoms, 15 k-points, with a search for the band edges over many further k-points): 3.8 min on 16 vCPUs (AMD EPYC).", "Together these used 2.4 vCPU-hours.", "Of these, the runs added for a study of the band edges with spin–orbit coupling (methods run: r²SCAN, r²SCAN+SOC) used 1.9 vCPU-hours.", "A calculation may also rest on runs that weren't added for it."]}}